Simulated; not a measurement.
{"formula": "AcAs2O6Cl", "space_group": "C2/c", "property": "Bader charges", "method": {"name": "r²SCAN, with Bader's analysis of the density", "program": "our DFT code", "known_error": "In our tests on over 100 crystals, our DFT code's and VASP's mean charges of an element differed by 0.01 e in the median, and by about 0.3 e at most, in perchlorates, where our DFT code's match a calculation with all the electrons."}, "notes": ["A Bader charge is not an oxidation state: in a salt it's usually smaller, and in an alloy it also counts how the atoms share the space.", "Our own script averages the atoms' charges, and gives any maximum of the density on a bond between two like atoms of a non-metal or metalloid to those atoms.", "The values leave out spin–orbit coupling.", "The remaining notes are on the crystal's structure and ground state.", "The gap in r²SCAN is typically 20 to 30% too narrow, by our tests."], "structure": {"cell": {"a": 12.834, "b": 11.954, "c": 5.068, "beta": 103.04}, "sites": [["Ac", "4e", 0, 0.1958, 0.25], ["As", "8f", 0.195, 0.4166, 0.6817], ["O", "8f", 0.0848, 0.3473, 0.5569], ["O", "8f", 0.1896, 0.4535, 1.0162], ["O", "8f", 0.1901, 0.1448, 0.3057], ["Cl", "4e", 0, 0.9201, 0.25]], "relaxed_in": "r²SCAN", "starting_structure": "a calculated one from the Alexandria database"}, "values": {"mean_charges_e": {"Ac": 2.41, "As": 2.85, "O": -1.23, "Cl": -0.77}, "mean_basin_volumes_Å3": {"Ac": 23.4, "As": 8.2, "O": 19.1, "Cl": 30.5}}, "ground_state": {"method": "r²SCAN", "program": "our DFT code", "energy_above_hull_meV_per_atom": 61, "magnetic_order": "none"}, "notes_on_the_results": {"notes": ["The basins leave out 2% of the cell, where the density is under 0.001 electrons per bohr³."]}, "run_times": {"this_property": ["Our DFT code, r²SCAN single point with Bader charges (20 atoms, 112 k-points): 10 s on 16 vCPUs (AMD EPYC)."]}}